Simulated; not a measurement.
{"formula": "CaLa2YRh", "space_group": "P4/mmm", "property": "electric field gradients and quadrupole couplings", "method": {"name": "r²SCAN", "program": "dft", "known_error": "In our tests on 74 crystals, 83 quadrupole couplings of various elements lay typically 10% from the measured ones, and within 25% four times in five, though small ones can be far off."}, "notes": ["The gradients are for atoms at rest. Vzz is the tensor's principal value of largest size. A coupling is the size of eQVzz/h, for the isotope's tabulated quadrupole moment Q (Stone, IAEA, INDC(NDS)-0833, 2021)."], "caution": "Some of these results are doubtful; see the notes after them.", "values": {"sites": {"Ca": {"Vzz_1e21_V_per_m2": -0.07, "asymmetry": 0.0, "isotope": "43Ca", "quadrupole_coupling_size_MHz": 0.068, "highest_NQR_line_MHz": 0.015}, "La": {"Vzz_1e21_V_per_m2": 3.67, "asymmetry": 0.84, "Vzz_axis": "at right angles to c", "isotope": "139La", "quadrupole_coupling_size_MHz": 18.3, "highest_NQR_line_MHz": 3.62}, "Y": {"Vzz_1e21_V_per_m2": -13.9, "asymmetry": 0.0}, "Rh": {"Vzz_1e21_V_per_m2": -10.3, "asymmetry": 0.0}}}, "structure": {"cell": {"a": 5.621, "c": 5.67}, "sites": [["Ca", "1a", 0, 0, 0], ["La", "2e", 0, 0.5, 0.5], ["Y", "1c", 0.5, 0.5, 0], ["Rh", "1d", 0.5, 0.5, 0.5]], "relaxed_in": "r²SCAN", "starting_structure": "a calculated one from the Alexandria database"}, "ground_state": {"method": "r²SCAN", "program": "dft", "energy_above_hull_meV_per_atom": 86, "magnetic_order": "none"}, "notes_on_the_results": {"notes": ["At Ca, Y and Rh, a coarser mesh of k-points may change the gradient by up to a quarter, or by 0.04 × 10²¹ V/m² where it is small.", "Where the asymmetry is near 1, Vzz's sign and axis say little."]}, "run_times": {"this_property": ["r²SCAN single point with electric field gradients, 2 runs (5 atoms): 37 s (1,008 k-points) and 52 s (2,178 k-points) on 4 vCPUs (Intel Xeon)."]}}